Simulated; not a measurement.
{"formula": "Nb2Co2In", "space_group": "Cmmm", "property": "magnetic ordering temperature, exchange couplings and magnons", "method": {"name": "r²SCAN linear response, with a classical Monte Carlo", "program": "The DFT code and UppASD 6.0.2"}, "notes": ["The spins are turned slightly, with all the electrons free to relax, and the energy is mapped on E = −Σ J e·e over pairs of unit vectors, so a positive J favours parallel spins.", "The model leaves out anisotropy, which can hold a collinear order against a small gain.", "The Curie–Weiss temperature is much rougher than an ordering temperature, and can have the wrong sign where couplings compete.", "A coupling's neighbours are the number of such pairs that an atom of its first site has, on average.", "The remaining notes are on the crystal's structure and ground state.", "r²SCAN puts the magnetic metals Cr, Fe and Co too low in energy beside many of their compounds, so one that has been made can seem unstable, most of all where that element is among its competing phases.", "r²SCAN can give a metal moments that are too large, or that the real one lacks, and can choose the wrong order."], "caution": "Some of these results are doubtful; see the notes after them.", "values": {"neel_temperature_K": 201, "mean_field_temperature_K": 466, "curie_weiss_temperature_K": -132, "model_keeps_the_order": false, "magnon_bandwidth_meV": null, "mean_spins_with_what_they_induce_μB": {"Co": 0.84}, "chief_couplings": [{"pair": "Co–Co", "distance_Å": 2.44, "neighbours": 2, "spins": "opposed", "J_meV": -39.4}, {"pair": "Co–Co", "distance_Å": 3.09, "neighbours": 2, "spins": "parallel", "J_meV": 20.7}, {"pair": "Co–Co", "distance_Å": 3.93, "neighbours": 2, "spins": "parallel", "J_meV": 0.8}, {"pair": "Co–Co", "distance_Å": 3.93, "neighbours": 4, "spins": "opposed", "J_meV": 0.0}, {"pair": "Co–Co", "distance_Å": 5.17, "neighbours": 1, "spins": "parallel", "J_meV": 5.8}, {"pair": "Co–Co", "distance_Å": 6.18, "neighbours": 2, "spins": "parallel", "J_meV": 2.1}, {"pair": "Co–Co", "distance_Å": 6.91, "neighbours": 4, "spins": "opposed", "J_meV": -1.3}]}, "structure": {"cell": {"a": 3.921, "b": 13.253, "c": 3.088}, "sites": [["Nb", "4i", 0, 0.1469, 0], ["Co", "4j", 0, 0.3048, 0.5], ["In", "2c", 0.5, 0, 0.5]], "relaxed_in": "r²SCAN", "starting_structure": "a calculated one from the Alexandria database"}, "ground_state": {"method": "r²SCAN", "program": "dft", "energy_above_hull_meV_per_atom": 81, "magnetic_order": "antiferromagnetic"}, "notes_on_the_results": {"notes": ["In this calculation it is a metal. The moment on Nb (0.12 μB) counts as induced, and not as a spin. Induced moments are by Hirshfeld's partitioning.", "All of one atom's couplings add up to: Co +120 meV. In such a sum each counts as positive where it favours this order. The model fades them out between 12 and 24 Å, and each sum is of the faded ones, though the chief couplings are given whole. In the model, parallel spins lie 77 meV per spin above this order, with the structure held.", "Cooled in UppASD, the model ends in a spiral or canted state, 0.13 meV per spin below this order. That gain is 0.2% of the cooled state's energy. In that state the Co–Co pairs at 2.44 Å that are opposed in this order have a mean cosine of −0.97, and the Co–Co pairs at 7.84 Å that are parallel in this order have a mean cosine of +0.57.", "In a classical Monte Carlo (UppASD) the cooled state orders at 201 K, against 466 K in mean field. That state isn't the collinear order that was calculated, but is nearly level with it and has no net moment either, so its temperatures are taken for the crystal's. Moments this small change their size as they turn, which the model leaves out, so the temperatures may be wrong by a factor of two or more.", "The response is on a k-mesh of 702 points, with a smearing of 0.1 eV.", "A metal's distant couplings converge slowly. In our test on 142 metals of up to 16 atoms, by the force theorem, a k-mesh 1.5 times as fine, with the couplings faded out by 36 Å, changed the mean-field temperature by a median 1%. It changed those stiffnesses and magnon speeds that we would give as values by a median 3%, and one in ten by over 14%, and it reversed the order's stability against small turns in 9 of the metals."]}, "run_times": {"this_property": ["r²SCAN single point (10 atoms, 96 k-points, spin-polarised, light settings): 16 s on 4 vCPUs (Intel Xeon).", "r²SCAN single point with exchange couplings (10 atoms, 702 k-points, spin-polarised): 4.2 min on 16 vCPUs (Intel Xeon).", "UppASD, classical Heisenberg Monte Carlo temperature scan with the model's ground state (4 spins and 2,896 couplings per cell, supercells of some thousands of spins): 12 min on 4 vCPUs (AMD EPYC).", "UppASD, classical Heisenberg Monte Carlo temperature scan with the model's ground state, repeated with runs 16 times as long (4 spins and 2,896 couplings per cell, supercells of some thousands of spins): 51 min on 16 vCPUs (AMD EPYC).", "Together these used 16 vCPU-hours."]}}